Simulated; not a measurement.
{"formula": "Cs3TiTe3", "space_group": "C2/m", "property": "Bader charges", "method": {"name": "r²SCAN+rVV10, with Bader's analysis of the density", "program": "our DFT code", "known_error": "In our tests on over 100 crystals, our DFT code's and VASP's mean charges of an element differed by 0.01 e in the median, and by about 0.3 e at most, in perchlorates, where our DFT code's match a calculation with all the electrons."}, "notes": ["A Bader charge is not an oxidation state: in a salt it's usually smaller, and in an alloy it also counts how the atoms share the space.", "Our own script averages the atoms' charges, and gives any maximum of the density on a bond between two like atoms of a non-metal or metalloid to those atoms.", "The values leave out spin–orbit coupling.", "The remaining notes are on the crystal's structure and ground state.", "Without a U, the gap in r²SCAN+rVV10 of a compound with moments on an open d shell can be several times too narrow.", "r²SCAN+rVV10 can choose the wrong magnetic order, or give one to a crystal that really has none."], "values": {"mean_charges_e": {"Cs": 0.76, "Ti": 1.35, "Te": -1.21}, "mean_basin_volumes_Å3": {"Cs": 41.6, "Ti": 13.8, "Te": 57.4}}, "structure": {"cell": {"a": 9.661, "b": 14.089, "c": 9.614, "beta": 107.54}, "sites": [["Cs", "4g", 0, 0.1599, 0], ["Cs", "4h", 0, 0.3011, 0.5], ["Cs", "4i", 0.3887, 0, 0.1301], ["Ti", "4i", 0.1343, 0, 0.6376], ["Te", "4i", 0.1452, 0, 0.3613], ["Te", "8j", 0.2292, 0.3485, 0.2228]], "relaxed_in": "r²SCAN+rVV10", "starting_structure": "a calculated one from the Alexandria database"}, "ground_state": {"method": "r²SCAN+rVV10", "program": "our DFT code", "energy_above_hull_meV_per_atom": 0, "magnetic_order": "antiferromagnetic"}, "run_times": {"this_property": ["Our DFT code, r²SCAN+rVV10 single point with Bader charges (14 atoms, 64 k-points, spin-polarised): 3.5 min on 16 vCPUs (Intel Xeon)."]}}